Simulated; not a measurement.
{"formula": "Gd3Ag3Ge2Si", "space_group": "P-62m", "property": "plasma frequency and Fermi velocity", "method": {"name": "r²SCAN", "program": "The DFT code and BoltzTraP2 26.3.1", "known_error": "In our tests on 28 metals, its plasma frequencies missed the measured ones by 13% in the median and were mostly too high, most of all in the magnets Fe and FeSn, at 1.7 and 2.6 times the measured."}, "notes": ["BoltzTraP2 interpolated the bands from 3150 irreducible k-points. The sums over the Fermi surface are at 300 K, without spin–orbit coupling, averaged over magnetic domains. The plasma frequency is Drude's, unscreened. All electrons are taken to have one mean free path λ, which isn't calculated. Correlations that make electrons heavier are left out.", "These are the figures of the magnetic order that is given, and can change much with that order.", "The remaining notes are on the crystal's structure and ground state.", "r²SCAN can choose the wrong magnetic order in a metal."], "caution": "Some of these results are doubtful; see the notes after them.", "structure": {"cell": {"a": 7.162, "c": 4.22}, "sites": [["Gd", "3f", 0.4159, 0, 0], ["Ag", "3g", 0.7568, 0, 0.5], ["Ge", "2d", "1/3", "2/3", 0.5], ["Si", "1a", 0, 0, 0]], "relaxed_in": "r²SCAN", "starting_structure": "a calculated one from the Open Quantum Materials Database"}, "values": {"plasma_frequency_eV": 1.03, "rms_fermi_velocity_1e5_m_per_s": 3.34, "resistivity_times_mean_free_path_1e-16_ohm_m2": 168, "lowest_plasma_frequency_eV": 0.7, "highest_plasma_frequency_eV": 1.5, "resistivity_times_mean_free_path_along_best_axis_1e-16_ohm_m2": 88.8, "resistivity_times_mean_free_path_along_worst_axis_1e-16_ohm_m2": 303}, "ground_state": {"method": "r²SCAN", "program": "dft", "energy_above_hull_meV_per_atom": 0, "magnetic_order": "antiferromagnetic", "kind_of_order_is_decided_in_this_method": false}, "notes_on_the_results": {"notes": ["The plasma frequency is 0.70 eV in the ab plane and 1.50 along c, with a root mean square of 1.03. On their own k-mesh, these sums have 0.076 states per eV and atom at the Fermi level.", "The resistivity times λ is 303 × 10⁻¹⁶ Ω m² in the ab plane and 88.8 along c, with a harmonic mean of 168.", "In this method it has few carriers, whose number rests on a slight overlap of the bands, so these figures are only rough.", "The remaining notes are on the crystal's structure and ground state.", "The magnetic order is undecided, since the lowest states are too close to rank with confidence."]}, "run_times": {"this_property": ["r²SCAN single point with band energies, 27 runs (18 atoms, 288 k-points, spin-polarised): from 66 s (bands at 64 k-points) to 5.0 min (bands at 286 k-points) on 16 vCPUs, summing to 59 min.", "BoltzTraP2, band interpolation and Boltzmann transport, 5 runs (18 atoms, 16 bands): from 3 s (160 irreducible k-points) to 64 s (3,150 irreducible k-points) on 4 vCPUs (AMD EPYC), summing to 85 s.", "Together these used 16 vCPU-hours."]}}